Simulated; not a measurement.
{"formula": "Cu2GeSe2.267S0.733", "space_group": "Imm2", "property": "random alloy", "of": {"alloy": "Cu2Ge(Se1-xSx)3", "x": 0.244}, "method": {"name": "r²SCAN on a special quasirandom cell of 90 atoms, at 0 K and without the entropy of mixing", "program": "The DFT code, and icet 4.0 for the arrangement", "known_error": "We have no test on such alloys, and in our tests on eight alloys of two metals, the mixing energy missed the measured or fitted one by 17 meV per atom on average, and by 48 in Cu–Au."}, "notes": ["Neither end member was found to have moments, and the cell was calculated without spin.", "The distances are means over each shared site's 4 nearest atoms.", "S is spread evenly over 2 kinds of site, though real atoms may prefer one."], "structure": {"cell": {"a": 3.926, "b": 11.576, "c": 5.473}, "sites": [["Cu", "4d", 0, 0.3332, 0], ["Ge", "2a", 0, 0, 0.0294], [{"Se": 0.756, "S": 0.244}, "2b", 0, 0.5, 0.2557], [{"Se": 0.756, "S": 0.244}, "4d", 0, 0.1694, 0.2609]], "relaxed_in": "r²SCAN", "starting_structure": "one between the relaxed Cu2GeSe3 and Cu2GeS3, both begun in the structure of Cu2GeSe3, which is a calculated one from the Materials Project"}, "values": {"mixing_energy_meV_per_atom": 5.1, "interaction_parameter_eV_per_shared_site": 0.055, "formation_energy_eV_per_atom": -0.317, "density_g_per_cm3": 5.37, "volume_Å3_per_atom": 20.72, "volume_above_vegards_law_percent": -0.1, "mean_nearest_neighbour_distances_Å": {"Cu–Se": 2.4, "Cu–S": 2.27, "Ge–Se": 2.43, "Ge–S": 2.33}}, "ground_state": {"method": "r²SCAN", "program": "dft", "energy_above_hull_meV_per_atom": 18}, "notes_on_the_results": {"notes": ["Among measured and predicted phases the hull is of Cu5Ge2Se7 (C2), Cu5Ge2S7 (C2), GeSe2 (P2_1/c) and Ge, and lies 13 meV per atom below the end members in this structure, from which the mixing energy is taken.", "The mixing energy takes the end members on the cell's own k-points, and would be 5.1 meV per atom with them on their usual meshes. In our tests on small cells of metals, the k-points left errors of up to 4 meV per atom in the mixing energy.", "The structure is the supercell's average, in Cu2GeSe3's symmetry, and the atoms lie up to 0.24 Å from its sites. A learned potential took the relaxation's first steps, and DFT finished it.", "The formation energy is relative to fcc Cu, diamond Ge, orthorhombic S₈ and trigonal Se."]}, "run_times": {"this_property": ["r²SCAN single point, 5 runs (6 atoms): from 8 s (243 k-points, light settings) to 31 s (243 k-points, spin-polarised, light settings) on 4 vCPUs, summing to 87 s.", "r²SCAN relaxation (6 atoms, 320 k-points, 6 steps): 25 s on 4 vCPUs (AMD EPYC).", "r²SCAN single point with band energies, 2 runs (6 atoms, 360 k-points): 16 s (bands at 249 k-points) and 23 s (bands at 917 k-points) on 16 vCPUs (AMD EPYC).", "r²SCAN single point with band energies, 2 runs (6 atoms, 360 k-points): 15 s (bands at 25 k-points) and 26 s (bands at 31 k-points) on 4 vCPUs.", "The learned potential PET-MAD, first guess at the structure, which DFT may not use (6 atoms): 13 s on 4 vCPUs (Intel Xeon).", "r²SCAN single point, 7 runs (6 atoms): from 12 s (120 k-points) to 29 s (960 k-points) on 4 vCPUs (Intel Xeon), summing to 2.1 min.", "r²SCAN single point, 3 runs: from 20 s (6 atoms, 900 k-points) to 8.8 min (90 atoms, 60 k-points) on 16 vCPUs (Intel Xeon), summing to 9.7 min.", "r²SCAN relaxation (6 atoms, 360 k-points, 6 steps): 33 s on 4 vCPUs (Intel Xeon).", "r²SCAN relaxation (90 atoms, 2×2×2 k-mesh, 5 steps): 5.1 min on 16 vCPUs (Intel Xeon).", "r²SCAN single point with band energies, 2 runs (6 atoms, 432 k-points): 12 s (bands at 328 k-points) and 24 s (bands at 1,175 k-points) on 16 vCPUs (Intel Xeon).", "r²SCAN single point with band energies, 2 runs (6 atoms): 7 s (15 k-points, bands at 5 k-points) and 14 s (432 k-points, bands at 12 k-points) on 4 vCPUs (Intel Xeon).", "The learned potential PET-MAD, relaxations of the shaken end members, with the choice of their supercell (90 atoms): 47 s on 4 vCPUs (Intel Xeon).", "HSE06 single point with band energies, 3 runs (6 atoms, bands at 5 k-points): from 13 s (15 k-points) to 35 s (135 k-points) on 16 vCPUs (Intel Xeon), summing to 77 s.", "icet and the learned potential PET-MAD, search for a special quasirandom structure, and its relaxation to start DFT from (90 atoms): 31 s on 4 vCPUs (Intel Xeon).", "r²SCAN+SOC single point with band energies (6 atoms, 15 k-points, bands at 5 k-points): 14 s on 4 vCPUs (Intel Xeon).", "Together these used 5.1 vCPU-hours.", "Its runs, timed or not, include those on its pure end members."]}}